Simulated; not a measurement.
{"formula": "SnMoO4", "space_group": "I4_1md", "property": "shifts of the vibrations at Γ with pressure", "method": {"name": "harmonic modes at Γ, from force constants by displacements in r²SCAN, in cells with 2% less and more volume, with the shape and atoms relaxed, in the same magnetic order", "program": "The DFT code, with our own scripts for the modes and their slopes", "known_error": "In our only test on a metal, Sb, the slope was nearly twice the measured one, while in 14 insulators without moments, half of 62 measured slopes, all under 10 cm⁻¹ per GPa, were met within 0.4."}, "notes": ["A Grüneisen parameter is −d ln ν/d ln V, and a slope is that times the frequency over the bulk modulus, both at zero pressure and 0 K.", "In our tests, two codes' Grüneisen parameters differed by up to 0.15 for lines above 170 cm⁻¹, and mostly by up to 0.4 for those from 90 to 150, and none under 90 was compared. For a line near 90 cm⁻¹ that pressure softens fast, they were −5.9 and −4.4.", "In our tests on 20 non-magnetic metals in r²SCAN, 1.5 times the k-points along each axis changed the highest line's Grüneisen parameter by 3% or less in 18, and by 10 and 14% in the other two.", "The k-points can move a metal's low modes far: in our tests a denser mesh raised one by half in one metal, and made a large imaginary one real in another.", "The values leave out spin–orbit coupling.", "The remaining notes are on the crystal's structure and ground state.", "Without a U, r²SCAN can turn an insulating oxide or halide with moments into a metal.", "r²SCAN can give a metal moments that are too large, or that the real one lacks, and can choose the wrong order."], "caution": "Some of these results are doubtful; see the notes after them.", "values": {"highest_mode_slope_cm-1_per_GPa": 5.7, "highest_mode_gruneisen_parameter": 1.77, "least_gruneisen_parameter_of_modes_from_50_cm-1": -5.1, "modes": [{"frequency_cm-1": 125, "symmetry": "E", "allowed_in": "Raman and infrared", "gruneisen_parameter": -1.4, "slope_cm-1_per_GPa": -0.8, "kinetic_energy_and_motion": "Sn 44%, Mo 34%, O 22%"}, {"frequency_cm-1": 143, "symmetry": "B2", "allowed_in": "Raman", "gruneisen_parameter": -5.1, "slope_cm-1_per_GPa": -3.2, "kinetic_energy_and_motion": "O 100%"}, {"frequency_cm-1": 159, "symmetry": "B1", "allowed_in": "Raman", "gruneisen_parameter": 0.7, "slope_cm-1_per_GPa": 0.5, "kinetic_energy_and_motion": "Sn 58%, Mo 36%"}, {"frequency_cm-1": 211, "symmetry": "E", "allowed_in": "Raman and infrared", "gruneisen_parameter": 1.51, "slope_cm-1_per_GPa": 1.4, "kinetic_energy_and_motion": "Sn 51%, Mo 44%"}, {"frequency_cm-1": 246, "symmetry": "E", "allowed_in": "Raman and infrared", "gruneisen_parameter": -0.13, "slope_cm-1_per_GPa": -0.1, "kinetic_energy_and_motion": "O 80%, Sn 19%"}, {"frequency_cm-1": 268, "symmetry": "A2", "allowed_in": "neither Raman nor infrared", "gruneisen_parameter": -0.67, "slope_cm-1_per_GPa": -0.8, "kinetic_energy_and_motion": "O 100%"}, {"frequency_cm-1": 283, "symmetry": "B2", "allowed_in": "Raman", "gruneisen_parameter": -0.56, "slope_cm-1_per_GPa": -0.7, "kinetic_energy_and_motion": "O 100%"}, {"frequency_cm-1": 298, "symmetry": "E", "allowed_in": "Raman and infrared", "gruneisen_parameter": 1.59, "slope_cm-1_per_GPa": 2.1, "kinetic_energy_and_motion": "Mo 58%, Sn 35%"}, {"frequency_cm-1": 311, "symmetry": "E", "allowed_in": "Raman and infrared", "gruneisen_parameter": 0.26, "slope_cm-1_per_GPa": 0.4, "kinetic_energy_and_motion": "O 76%, Mo 22%"}, {"frequency_cm-1": 311, "symmetry": "B1", "allowed_in": "Raman", "gruneisen_parameter": 1.27, "slope_cm-1_per_GPa": 1.7, "kinetic_energy_and_motion": "Mo 57%, Sn 37%"}, {"frequency_cm-1": 315, "symmetry": "A1", "allowed_in": "Raman and infrared", "gruneisen_parameter": 1.05, "slope_cm-1_per_GPa": 1.5, "kinetic_energy_and_motion": "Sn 53%, Mo 38%"}, {"frequency_cm-1": 385, "symmetry": "A2", "allowed_in": "neither Raman nor infrared", "gruneisen_parameter": 0.2, "slope_cm-1_per_GPa": 0.3, "kinetic_energy_and_motion": "O 100%"}, {"frequency_cm-1": 437, "symmetry": "A1", "allowed_in": "Raman and infrared", "gruneisen_parameter": 1.87, "slope_cm-1_per_GPa": 3.6, "kinetic_energy_and_motion": "O 71%, Mo 27%; stretches Mo–O"}, {"frequency_cm-1": 449, "symmetry": "E", "allowed_in": "Raman and infrared", "gruneisen_parameter": 1.82, "slope_cm-1_per_GPa": 3.6, "kinetic_energy_and_motion": "O 99%; stretches Sn–O"}, {"frequency_cm-1": 468, "symmetry": "B1", "allowed_in": "Raman", "gruneisen_parameter": 1.74, "slope_cm-1_per_GPa": 3.6, "kinetic_energy_and_motion": "O 95%; stretches Mo–O and Sn–O"}, {"frequency_cm-1": 493, "symmetry": "E", "allowed_in": "Raman and infrared", "gruneisen_parameter": 2.72, "slope_cm-1_per_GPa": 5.9, "kinetic_energy_and_motion": "O 95%; stretches Mo–O"}, {"frequency_cm-1": 501, "symmetry": "B1", "allowed_in": "Raman", "gruneisen_parameter": 2.05, "slope_cm-1_per_GPa": 4.5, "kinetic_energy_and_motion": "O 97%; stretches Mo–O"}, {"frequency_cm-1": 512, "symmetry": "E", "allowed_in": "Raman and infrared", "gruneisen_parameter": 1.5, "slope_cm-1_per_GPa": 3.4, "kinetic_energy_and_motion": "O 98%; stretches Mo–O and Sn–O"}, {"frequency_cm-1": 518, "symmetry": "A1", "allowed_in": "Raman and infrared", "gruneisen_parameter": 1.6, "slope_cm-1_per_GPa": 3.6, "kinetic_energy_and_motion": "O 98%; stretches Sn–O and Mo–O"}, {"frequency_cm-1": 590, "symmetry": "B1", "allowed_in": "Raman", "gruneisen_parameter": 2.09, "slope_cm-1_per_GPa": 5.4, "kinetic_energy_and_motion": "O 97%; stretches Mo–O and Sn–O"}, {"frequency_cm-1": 611, "symmetry": "A1", "allowed_in": "Raman and infrared", "gruneisen_parameter": 2.18, "slope_cm-1_per_GPa": 5.9, "kinetic_energy_and_motion": "O 100%; stretches Mo–O and Sn–O"}, {"frequency_cm-1": 615, "symmetry": "E", "allowed_in": "Raman and infrared", "gruneisen_parameter": 2.21, "slope_cm-1_per_GPa": 6.0, "kinetic_energy_and_motion": "O 94%; stretches Sn–O"}, {"frequency_cm-1": 694, "symmetry": "A1", "allowed_in": "Raman and infrared", "gruneisen_parameter": 1.84, "slope_cm-1_per_GPa": 5.6, "kinetic_energy_and_motion": "O 99%; stretches Sn–O and Mo–O"}, {"frequency_cm-1": 734, "symmetry": "B1", "allowed_in": "Raman", "gruneisen_parameter": 1.77, "slope_cm-1_per_GPa": 5.7, "kinetic_energy_and_motion": "O 99%; stretches Sn–O"}], "bulk_modulus_GPa": 227, "percent_change_of_axes_for_1_percent_of_volume": {"a": 0.4, "c": 0.2}}, "structure": {"cell": {"a": 6.639, "c": 6.411}, "sites": [["Sn", "4a", 0, 0, 0], ["Mo", "4a", 0, 0, 0.5002], ["O", "8b", 0, 0.1931, 0.2509], ["O", "8b", 0, 0.1977, 0.7454]], "relaxed_in": "r²SCAN", "starting_structure": "a calculated one, made by putting other elements into a structure from the Materials Project or the Crystallography Open Database and relaxing it with the learned potential PET-OMat"}, "ground_state": {"method": "r²SCAN", "program": "dft", "energy_above_hull_meV_per_atom": 72, "magnetic_order": "ferromagnetic"}, "notes_on_the_results": {"notes": ["If it's really a metal, free electrons largely hide the infrared lines.", "A separate calculation of its harmonic spectrum, by frozen waves, found no imaginary mode at its own wavevectors."]}, "run_times": {"this_property": ["r²SCAN relaxation in a fixed cell, 5 runs (12 atoms, 9×9×9 k-mesh, spin-polarised): from 19 s (1 step) to 36 s (4 steps) on 16 vCPUs (AMD EPYC), summing to 2.1 min.", "r²SCAN finite-difference Γ-point phonons with their ground state, 3 runs (12 atoms, 9×9×9 k-mesh, spin-polarised): 6.5 to 9.7 min each on 16 vCPUs (AMD EPYC), summing to 26 min.", "Together these used 7.4 vCPU-hours."]}}